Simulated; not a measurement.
{"formula": "ZnRhF7", "space_group": "Imma", "property": "refractive index and optical absorption", "method": {"name": "r²SCAN by independent particles, moved to HSE06's gap, without excitons, local fields, phonons or spin–orbit coupling", "program": "dft", "known_error": "We have no test on magnets, and in our tests on 54 other crystals with direct gaps over 1.2 eV, it missed the refractive index measured below the gap by 3% on average."}, "notes": ["The onsets share the error of HSE06's gap. In our one test on a magnet of a 4d or 5d metal HSE06's gap was about 2 eV wider than the measured one, and in 44 magnetic insulators of 3d metals it missed by 0.7 eV on average.", "The remaining notes are on the crystal's structure and ground state.", "r²SCAN can choose the wrong magnetic order, or give one to a crystal that really has none."], "caution": "Some of these results are doubtful; see the notes after them.", "values": {"refractive_index_at_long_wavelengths": 1.8, "electronic_permittivity": 3.25, "refractive_index_at_589_nm": 2.0, "refractive_index_at_589_nm_by_polarisation": {"along a": 1.92, "along b": 2.02, "along c": 2.05}, "birefringence_at_long_wavelengths": 0.118, "birefringence_at_589_nm": 0.134, "abbe_number": null, "onset_of_direct_absorption_at_1_per_μm_eV": 2.23, "onset_above_band_gap_eV": 0.11, "onset_of_direct_absorption_at_10_per_μm_eV": 2.45, "direct_absorption_at_589_nm_per_μm": 0, "efficiency_of_an_ideal_solar_cell_0.5_μm_thick_by_direct_absorption_percent": 16.4}, "structure": {"cell": {"a": 7.184, "b": 11.175, "c": 6.525}, "sites": [["Zn", "4c", 0.25, 0.25, 0.25], ["Rh", "4a", 0, 0, 0], ["F", "4e", 0, 0.25, 0.3416], ["F", "8h", 0, -0.0271, 0.2739], ["F", "16j", 0.1882, 0.1185, 1.0336]], "relaxed_in": "r²SCAN", "starting_structure": "a calculated one from the Open Quantum Materials Database"}, "ground_state": {"method": "r²SCAN", "program": "dft", "energy_above_hull_meV_per_atom": 0, "magnetic_order": "antiferromagnetic", "kind_of_order_is_decided_in_this_method": false}, "notes_on_the_results": {"notes": ["Every transition is moved up by 1.54 eV, which makes the least direct gap 2.13 eV, as in HSE06. That is also its band gap, to within 0.02 eV.", "The transition across r²SCAN's least direct gap is forbidden or nearly so: its Kane energy 2|p|²/m is under 0.01 eV. The first transition at that point whose mean Kane energy is 1 eV or more lies 2.38 eV higher.", "Some polarisation reaches 1 per μm at 2.21 eV, and at 2.35 eV all of them do, a spread of 0.14 eV. By axis, it is first reached at 2.21 eV along a, 2.22 eV along b and 2.35 eV along c. In between, the strongest absorption falls back to 1.5 per μm, at 2.32 eV.", "Up to 9 eV, the mean ε₂, smoothed by 0.1 eV, has 9 peaks, of which the lowest in energy and the most prominent are 1.7 at 2.6 eV, 1.2 at 3.7 eV, 6.9 at 4.6 eV and 2.3 at 7.1 eV.", "The mean index rises by 0.1084 from 656 to 486 nm, for an Abbe number of 9.2, which doesn't count, since the crystal absorbs at or near those wavelengths.", "Sunlight (AM1.5G) offers 12.2 mA/cm² above the band gap of 2.12 eV, of which a film 500 nm thick on a mirror, with no reflection at its front, absorbs 9.8. With only the radiative loss of a perfect absorber with that gap, a film's efficiency would be 16.4%. That is as uncertain as the absorption near the edge.", "The shift exceeds the gap that it corrects, so the strength of the absorption near the edge is uncertain. Where that absorption is strong, the index is uncertain too, even at long wavelengths. In a magnet one shift for all transitions is crude, and those within an ion's own shell, which colour many such crystals, are missing.", "The remaining notes are on the crystal's structure and ground state.", "The crystal's relaxation moved far from the starting structure.", "The magnetic order is undecided, since the lowest states are too close to rank with confidence.", "The gap depends on the order: in r²SCAN and on the same k-points, another state, with a net moment of 2.0 μB per formula unit, has a gap that is 0.14 eV narrower.", "Without a U, the gap in r²SCAN of a compound with moments on an open d shell can be several times too narrow.", "The ground state leaves out spin–orbit coupling, which is strong on Rh, and can change or remove the moments, and with them the order and any gap."]}, "run_times": {"this_property": ["HSE06 single point with band energies (36 atoms, 18 k-points, bands at 9 k-points, spin-polarised): 48 s on 32 vCPUs (AMD EPYC).", "r²SCAN single point with independent-particle optics (36 atoms, 72 k-points, 287 bands, k·p interpolation between the k-points, spin-polarised): 2.1 min on 16 vCPUs (AMD EPYC).", "r²SCAN single point with independent-particle optics (36 atoms, 72 k-points, 1 k-point for the optics, 67 empty bands, spin-polarised): 47 s on 16 vCPUs (AMD EPYC).", "Together these used 73 vCPU-minutes."]}}